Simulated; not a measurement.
{"formula": "Cs3Tl2AgBr9", "space_group": "P-3m1", "property": "optical response and colour of a metal", "method": {"name": "r²SCAN+rVV10", "program": "dft", "known_error": "In our tests on 21 metals, its reflectance near 633 nm missed the measured one by 4 percentage points in the median, but by 19 to 28 in copper, TiN and AuAl₂, and in an earlier test by 38 in VN."}, "notes": ["The spectrum is that of independent particles, without local fields or spin–orbit coupling. The free electrons' damping isn't calculated, but taken as 0.1 eV. The transitions between bands are smeared by 0.1 eV, and their lifetimes, which would smooth peaks and dips, are left out.", "A reflectance is a flat surface's at normal incidence, and the colour is that of its mirror reflection in daylight. They and ε are means over polarisations. The film is free-standing and has that mean ε, and the sunlight is AM1.5G. The sphere is far smaller than the wavelength, and a value for a range is a mean over photon energy.", "The lowest plasmon is taken as the first energy at which ε₁ rises through zero with an ε₂ under 2, or under 5 if that zero is sharp. The strongest peak of energy loss can lie far higher. Over 8 eV ε₁ often grazes zero, so the plasmon can be many eV wide, and another zero could have counted. Its energy hasn't been tested against measurement."], "caution": "The crystal's structure or ground state is in some doubt; see the notes after the results.", "values": {"unscreened_plasma_energy_of_free_electrons_eV": 2.02, "least_unscreened_plasma_energy_over_polarisations_eV": 1.72, "polarisation_of_plasmon_and_onset": "across c", "lowest_plasmon_eV": 18.81, "interband_onset_eV": 0.78, "reflectance_percent": {"450 nm": 8, "550 nm": 22, "633 nm": 23, "650 nm": 23}, "permittivity_at_633_nm": {"ε1": 2.8, "ε2": 4.8}, "interband_ε2": {"0.5 eV": 0.01, "0.75 eV": 2.5, "1 eV": 3.9, "1.25 eV": 2.7, "1.5 eV": 3.3, "2 eV": 4.8, "3 eV": 1.7, "5 eV": 2.0}, "colour_CIELAB": {"L*": 52, "a*": 5, "b*": 29, "C*": 29}, "sunlight_absorbed_by_an_opaque_piece_percent": 80, "daylight_through_a_10_nm_film_percent": 71, "width_of_hyperbolic_range_eV": 0.14, "absorption_of_a_small_sphere_in_water_um2_per_um3": {"400 to 700 nm": 17, "700 to 1350 nm": 8.6}, "mean_interband_ε2_from_800_to_2500_nm": 2.7}, "structure": {"cell": {"a": 7.89, "c": 9.678}, "sites": [["Cs", "1a", 0, 0, 0], ["Cs", "2d", "1/3", "2/3", 0.3383], ["Tl", "2d", "1/3", "2/3", 0.8223], ["Ag", "1b", 0, 0, 0.5], ["Br", "3e", 0.5, 0, 0], ["Br", "6i", 0.1625, 0.8375, 0.6651]], "relaxed_in": "r²SCAN+rVV10", "starting_structure": "a calculated one from the Alexandria database"}, "ground_state": {"method": "r²SCAN+rVV10", "program": "dft", "energy_above_hull_meV_per_atom": 0, "magnetic_order": "none"}, "notes_on_the_results": {"notes": ["The free electrons' plasma energy is 2.02 eV (2.2 across c and 1.7 along c). The plasmon is given for light polarised across c, where the crystal conducts best. That polarisation's ε₁ first rises through zero at 0.80 eV, but with an ε₂ of 2.0 that is too damped to count as a plasmon. With such a loss a zero counts only if its width is under a fifth of its energy, and this one's width is 0.23 eV, which depends on the assumed damping. The lowest zero that is sharp, or has little loss, is the plasmon at 18.81 eV. By axis, the lowest plasmons are: none under 8 eV (a zero at 0.80 eV is too damped) across c and 0.53 eV along c.", "Up to 8 eV, the mean ε₂ of the transitions between bands has local peaks of 4.4 at 0.9 eV, 4.8 at 2.0 eV, 2.6 at 5.7 eV and 4.3 at 7.6 eV. For light polarised across c, the ε₂ of the transitions between bands first reaches 1 at 0.78 eV. A clear window, in which it stays under 1 just above the plasmon, is looked for only where the plasmon lies under 5 eV.", "Between 0.5 and 5 eV, a small sphere of it in water absorbs with its most prominent peak at 2.24 eV, where its cross-section for each volume is 31 μm² per μm³ and ε is 0.16 + 3.7i for the polarisation that absorbs most. The sphere's plasmon needs ε₁ near −3.5 and a small ε₂.", "From 0.57 eV to 0.71 eV the crystal is hyperbolic: ε₁ is negative for one polarisation and positive for another, and in both larger in size than ε₂. The loss matters least at 0.64 eV, where ε is −4.3 + 1.9i across c and 5.3 + 2.3i along c. Its lower end is set by the positive ε₁, and just beyond it ε is 1.5 + 1.8i along c. Its upper end is set by the negative ε₁, and just beyond it ε is −1.6 + 1.8i across c.", "The remaining notes are on the crystal's structure and ground state.", "In our runs, under 1% of the halogen-rich crystals that began from a measured structure were metals without moments. So the real crystal may distort, split its valences or take moments, and have a gap, though HSE06 seldom opened one in such a metal's own structure."]}, "run_times": {"this_property": ["r²SCAN+rVV10 single point with independent-particle optics (15 atoms, 144 k-points, 206 bands, k·p interpolation between the k-points): 1.9 min on 16 vCPUs (Intel Xeon)."]}}